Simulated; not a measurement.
{"formula": "Ni4PtCu15", "space_group": "P4/mmm", "property": "relaxed structure and formation energy", "method": {"name": "r²SCAN", "program": "dft", "known_error": "On alloys and other crystals with few anions or none in our tests, it missed measured formation enthalpies by 0.05 eV per atom and volumes by 1.5% on average. Its competing phases and elements may have used any of our builds. Put on one zero, their energies agreed within 0.13 meV per atom in nine of ten, but about one magnetic run in fifty ended in another state."}, "notes": ["A learned potential took the relaxation's first steps, and DFT finished it. No distortion of lower symmetry was looked for, except any that an order of spins or orbitals brings, so the crystal may be unstable against one.", "The values with spin–orbit coupling rest on a further run, with no atom moved. All the others leave it out.", "The hull is built from a list of measured and predicted phases of these elements, in the same method. Most of those were relaxed by a learned potential and then loosely by DFT, which in a few left the potential's cell as it was.", "In our tests the cohesive energies of 22 transition metals missed by 0.4 eV per atom on average, and a compound carries its elements' errors in proportion.", "The states at the Fermi level are averaged over about 0.1 eV.", "A label such as Ni1 counts that element's sites, in the structure's order.", "The formation energy is relative to ferromagnetic fcc Ni, fcc Pt and fcc Cu.", "Our list of phases has no other structure of this formula, so none was compared."], "structure": {"cell": {"a": 3.586, "c": 17.759}, "sites": [["Ni", "2g", 0, 0, 0.2057], ["Ni", "2g", 0, 0, 0.4019], ["Pt", "1a", 0, 0, 0], ["Cu", "1c", 0.5, 0.5, 0], ["Cu", "2e", 0, 0.5, 0.5], ["Cu", "2h", 0.5, 0.5, 0.2059], ["Cu", "2h", 0.5, 0.5, 0.402], ["Cu", "4i", 0, 0.5, 0.1075], ["Cu", "4i", 0, 0.5, 0.3039]], "relaxed_in": "r²SCAN", "before_relaxation": {"source": "a calculated one from the Alexandria database", "space_group": "P4/mmm", "cell": {"a": 3.638, "c": 17.942}, "sites": [["Ni", "2g", 0, 0, 0.2052], ["Ni", "2g", 0, 0, 0.4018], ["Pt", "1a", 0, 0, 0], ["Cu", "1c", 0.5, 0.5, 0], ["Cu", "2e", 0, 0.5, 0.5], ["Cu", "2h", 0.5, 0.5, 0.2055], ["Cu", "2h", 0.5, 0.5, 0.4018], ["Cu", "4i", 0, 0.5, 0.107], ["Cu", "4i", 0, 0.5, 0.3035]]}}, "values": {"formation_energy_eV_per_atom": -0.002, "energy_above_hull_meV_per_atom": 33, "cohesive_energy_eV_per_atom": 4.14, "band_gap_eV": 0.0, "states_at_fermi_level_per_eV_per_atom": 0.52, "unenhanced_sommerfeld_coefficient_mJ_per_K2_per_mol_of_atoms": 1.23, "density_g_per_cm3": 10.06, "volume_Å3_per_atom": 11.42, "magnetic_order": "none", "formation_energy_with_spin_orbit_eV_per_atom": 0.0, "band_gap_with_spin_orbit_eV": 0.0, "states_at_fermi_level_with_spin_orbit_per_eV_per_atom": 0.53, "dimensions_of_bonding": 3, "is_polar": false, "nearest_neighbours_Å": {"Cu–Cu": 2.5, "Ni–Cu": 2.5, "Pt–Cu": 2.54}, "neighbours": {"Ni1 and Ni2": "12 Cu at 2.50 to 2.54 Å [cuboctahedron]", "Pt": "12 Cu (4 at 2.54 and 8 at 2.62 Å) [cuboctahedron]", "Cu1": "4 Pt at 2.54 Å and 8 Cu at 2.62 Å [cuboctahedron]", "Cu2, Cu3, Cu4 and Cu6": "8 Cu at 2.50 to 2.54 Å and 4 Ni at 2.50 to 2.54 Å [cuboctahedron]", "Cu5": "2 Ni at 2.50 Å, 8 Cu (2 at 2.50, 4 at 2.54 and 2 at 2.62 Å) and 2 Pt at 2.62 Å [cuboctahedron]"}, "shortest_distances_of_other_pairs_Å": {"Ni–Ni": 3.48, "Pt–Pt": 3.59, "Ni–Pt": 3.65}, "lowest_mixture_of_other_formulas": [{"formula": "PtCu7", "space_group": "Fm-3m", "share_of_atoms": 0.4, "formation_energy_eV_per_atom": -0.088, "structure_is_from": "Alexandria"}, {"formula": "Cu", "share_of_atoms": 0.4}, {"formula": "Ni", "share_of_atoms": 0.2}], "energy_above_that_mixture_meV_per_atom": 33}, "notes_on_the_results": {"notes": ["No lower state came from starting with parallel or opposed spins."]}, "run_times": {"relaxation_and_ground_state": ["The learned potential PET-OMat, first guess at the structure, which DFT may not use (20 atoms): 8 s on 4 vCPUs (Intel Xeon).", "r²SCAN single point, 8 runs (20 atoms): from 20 s (144 k-points, light settings) to 84 s (144 k-points, spin-polarised, light settings) on 4 vCPUs (Intel Xeon), summing to 6.2 min.", "r²SCAN single point, 3 runs: from 14 s (20 atoms, 1,014 k-points) to 29 s (40 atoms, 72 k-points, spin-polarised, light settings) on 16 vCPUs, summing to 59 s.", "r²SCAN relaxation (20 atoms, 200 k-points, 5 steps): 24 s on 16 vCPUs (Intel Xeon).", "r²SCAN single point with band energies (20 atoms, 256 k-points, bands at 124 k-points): 14 s on 16 vCPUs (AMD EPYC).", "r²SCAN single point with density of states (20 atoms, 98 k-points, 784-point k-mesh for the density of states): 8 s on 16 vCPUs (AMD EPYC).", "r²SCAN+SOC single point with density of states (20 atoms, 98 k-points, 784-point k-mesh for the density of states): 43 s on 16 vCPUs (AMD EPYC).", "Together these used 65 vCPU-minutes."]}}